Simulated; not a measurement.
{"formula": "BaRu2As2", "space_group": "I4/mmm", "property": "dilute substitutional solute", "of": {"solute": "Si"}, "method": {"name": "r²SCAN supercell, relaxed in a fixed cell and corrected for its strain", "program": "dft", "known_error": "In pure non-magnetic metals, plain r²SCAN missed 22 measured heats of solution by 0.13 eV on average and up to 0.5, 32 changes of volume by 0.6 Å³ and up to 3.8, with transition metals' the worst, and 18 bindings with a vacancy by 0.07 eV and up to 0.2, and all three heats at saturation were 0.3 to 0.7 eV too high; no compound was checked."}, "notes": ["One atom of Si took the place of one of As or Ba or Ru in a supercell of 50 atoms that repeats every 9.3 Å, and the atoms were relaxed in the fixed cell. Each of three unlike sites was calculated."], "caution": "Some of these results are doubtful; see the notes after them.", "structure": {"cell": {"a": 4.163, "c": 12.396}, "sites": [["Ba", "2a", 0, 0, 0], ["Ru", "4d", 0, 0.5, 0.25], ["As", "4e", 0, 0, 0.349]], "relaxed_in": "r²SCAN", "starting_structure": "a calculated one from the Materials Project"}, "values": {"replaces": "As", "heat_of_solution_from_its_element_eV": -1.02, "chemical_potential_of_the_replaced_atom_for_that_heat_from_its_element_eV": -1.35, "heat_of_solution_at_saturation_eV": 0.3, "change_of_volume_Å3_per_solute_atom": -0.5}, "ground_state": {"method": "r²SCAN", "program": "dft", "energy_above_hull_meV_per_atom": 0, "magnetic_order": "none"}, "notes_on_the_results": {"notes": ["Its heat of solution on As is −1.02 eV, counted from Si (space group Fd-3m), so dissolving it gives off heat. That is for the growth of the host that favours the solute most, with a chemical potential, counted from the element at 0 K, of −1.35 eV for As, in equilibrium with elemental Ru and solid Ba₅As₄ (structure by analogy). The heat would be 0.89 eV on Ba and 1.97 eV on Ru, in the growth that favours each. So those differences needn't be site preferences. The Si prefers the site of As to that of Ba by 3.26 eV where the host is grown poorest in As, the site of As to that of Ba by 1.23 eV where it is poorest in Ba, and the site of As to that of Ba by 1.47 eV where it is poorest in Ru. At saturation the heat on As is 0.30 eV, with chemical potentials, counted from the elements at 0 K, of −1.32 eV for Si and −1.35 eV for As, in equilibrium with elemental Ru, solid RuSi from the Materials Project and solid Ba₅As₄ (structure by analogy). That heat depends on how stable solid Ba₅As₄ really is, for which only a predicted structure was used. The higher the heat at saturation, the less dissolves.", "With the Si on As, relaxing moves the nearest atoms: 4 Ru by under 0.01 Å. The Si ends 0.19 Å off the site, and as nearest neighbours has 4 Ru at 2.33 Å. By the cell's stress and the host's bulk modulus, each atom of Si would shrink the crystal by 0.5 Å³, or 2% of a mean atom's volume. This state has no moments, and no run started with one on the solute.", "On Ba the Si would change the volume by −0.7 Å³, ends 1.52 Å off the site, and has 4 Ru at 2.59 Å and 5 As at 2.86 to 3.06 Å. On Ru it would change the volume by +2.3 Å³, ends 0.61 Å off the site, and has 4 As at 2.37 to 2.65 Å and 2 Ru at 2.46 Å.", "No site between the atoms was calculated. Each cell was relaxed again after the Si had been pushed 0.3 Å off its place, so that no symmetry could hold it. That lowered the cell's energy by 2.16 eV for the lone Si on Ba, and the results above are for that form. A lower form may still have been missed. Zero-point motion and the entropy of vibrations are left out."]}, "run_times": {"this_property": ["Choice of a supercell: 4 s on 16 vCPUs (AMD EPYC).", "r²SCAN single point, 11 runs: from 41 s (5 atoms, 1,750 k-points) to 5.7 min (50 atoms, 175 k-points) on 16 vCPUs (AMD EPYC), summing to 28 min.", "r²SCAN relaxation in a fixed cell, 10 runs (50 atoms, 18 k-points): from 29 s (4 steps) to 2.5 min (10 steps) on 16 vCPUs (AMD EPYC), summing to 12 min.", "Together these used 11 vCPU-hours.", "Its runs, timed or not, include those on the perfect crystal, but not any shared ones behind its elements' energies and its competing phases."]}}